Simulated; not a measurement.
{"formula": "YFe5", "space_group": "P6/mmm", "property": "shifts of the vibrations at Γ with pressure", "method": {"name": "harmonic modes at Γ, from force constants by displacements in r²SCAN, in cells with 2% less and more volume, with the shape and atoms relaxed, in the same magnetic order", "program": "The DFT code, with our own scripts for the modes and their slopes", "known_error": "In our only test on a metal, Sb, the slope was nearly twice the measured one, while in 14 insulators without moments, half of 62 measured slopes, all under 10 cm⁻¹ per GPa, were met within 0.4."}, "notes": ["A Grüneisen parameter is −d ln ν/d ln V, and a slope is that times the frequency over the bulk modulus, both at zero pressure and 0 K.", "In our tests, two codes' Grüneisen parameters differed by up to 0.15 for lines above 170 cm⁻¹, and mostly by up to 0.4 for those from 90 to 150, and none under 90 was compared. For a line near 90 cm⁻¹ that pressure softens fast, they were −5.9 and −4.4.", "In our tests on 20 non-magnetic metals in r²SCAN, 1.5 times the k-points along each axis changed the highest line's Grüneisen parameter by 3% or less in 18, and by 10 and 14% in the other two.", "The k-points can move a metal's low modes far: in our tests a denser mesh raised one by half in one metal, and made a large imaginary one real in another.", "The remaining notes are on the crystal's structure and ground state.", "r²SCAN puts the magnetic metals Cr, Fe and Co too low in energy beside many of their compounds, so one that has been made can seem unstable, most of all where that element is among its competing phases.", "r²SCAN can give a metal moments that are too large, or that the real one lacks, and can choose the wrong order."], "caution": "Some of these results are doubtful; see the notes after them.", "values": {"highest_mode_slope_cm-1_per_GPa": 4.9, "highest_mode_gruneisen_parameter": 1.87, "least_gruneisen_parameter_of_modes_from_50_cm-1": -0.1, "modes": [{"frequency_cm-1": 67, "symmetry": "E1u", "allowed_in": "infrared", "gruneisen_parameter": 11.9, "slope_cm-1_per_GPa": 6.8, "kinetic_energy_and_motion": "Fe 96%"}, {"frequency_cm-1": 121, "symmetry": "A2u", "allowed_in": "infrared", "gruneisen_parameter": 0.7, "slope_cm-1_per_GPa": 0.7, "kinetic_energy_and_motion": "Y 75%, Fe 25%"}, {"frequency_cm-1": 147, "symmetry": "B1u", "allowed_in": "neither Raman nor infrared", "gruneisen_parameter": -0.1, "slope_cm-1_per_GPa": -0.1, "kinetic_energy_and_motion": "Fe 100%"}, {"frequency_cm-1": 161, "symmetry": "E2g", "allowed_in": "Raman", "gruneisen_parameter": 5.7, "slope_cm-1_per_GPa": 7.8, "kinetic_energy_and_motion": "Fe 100%"}, {"frequency_cm-1": 178, "symmetry": "E1u", "allowed_in": "infrared", "gruneisen_parameter": 1.73, "slope_cm-1_per_GPa": 2.6, "kinetic_energy_and_motion": "Y 66%, Fe 34%"}, {"frequency_cm-1": 225, "symmetry": "E2u", "allowed_in": "neither Raman nor infrared", "gruneisen_parameter": 1.55, "slope_cm-1_per_GPa": 3.0, "kinetic_energy_and_motion": "Fe 100%"}, {"frequency_cm-1": 239, "symmetry": "E1u", "allowed_in": "infrared", "gruneisen_parameter": 1.76, "slope_cm-1_per_GPa": 3.6, "kinetic_energy_and_motion": "Fe 94%"}, {"frequency_cm-1": 246, "symmetry": "B1g", "allowed_in": "neither Raman nor infrared", "gruneisen_parameter": 1.53, "slope_cm-1_per_GPa": 3.2, "kinetic_energy_and_motion": "Fe 100%"}, {"frequency_cm-1": 280, "symmetry": "A2u", "allowed_in": "infrared", "gruneisen_parameter": 1.71, "slope_cm-1_per_GPa": 4.1, "kinetic_energy_and_motion": "Fe 99%"}, {"frequency_cm-1": 308, "symmetry": "B2u", "allowed_in": "neither Raman nor infrared", "gruneisen_parameter": 1.87, "slope_cm-1_per_GPa": 4.9, "kinetic_energy_and_motion": "Fe 100%"}], "bulk_modulus_GPa": 118, "percent_change_of_axes_for_1_percent_of_volume": {"a": 0.4, "c": 0.2}}, "structure": {"cell": {"a": 5.132, "c": 3.929}, "sites": [["Y", "1a", 0, 0, 0], ["Fe", "2c", "1/3", "2/3", 0], ["Fe", "3g", 0.5, 0, 0.5]], "relaxed_in": "r²SCAN", "starting_structure": "a calculated one from the Materials Project"}, "ground_state": {"method": "r²SCAN", "program": "dft", "energy_above_hull_meV_per_atom": 21, "magnetic_order": "ferromagnetic"}, "notes_on_the_results": {"notes": ["In frozen waves, with the same functional and other k-points, the mode nearest to the one at 67 cm⁻¹ lies at 81, so that frequency is doubtful.", "If it's really a metal, free electrons largely hide the infrared lines.", "A separate calculation of its harmonic spectrum, by frozen waves, found no imaginary mode at its own wavevectors."]}, "run_times": {"this_property": ["r²SCAN relaxation in a fixed cell, 7 runs (6 atoms, 1,300 k-points, spin-polarised, 1 step): 8 to 10 s each on 16 vCPUs (AMD EPYC), summing to 64 s.", "r²SCAN finite-difference Γ-point phonons with their ground state, 3 runs (6 atoms, 1,300 k-points, spin-polarised): 4.0 to 4.2 min each on 16 vCPUs (AMD EPYC), summing to 12 min.", "Together these used 3.6 vCPU-hours."]}}